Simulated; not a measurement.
{"formula": "RbUO2(NO3)3", "space_group": "R-3c", "property": "infrared spectrum", "method": {"name": "r²SCAN, from the harmonic vibrations at Γ and the Born charges", "program": "dft", "known_error": "In our tests of r²SCAN on 200 measured infrared and Raman lines of 41 crystals, half of the frequencies were within 1.6% and nine in ten within 7%, soft ones worst, but no intensity was compared with a measurement."}, "notes": ["By symmetry, the optical modes are 6A1g + 15Eg, seen in Raman spectra alone; 9A2u + 16Eu, seen in infrared spectra alone; and 7A1u + 9A2g, seen in neither.", "Only a few kinds of bond are examined in naming a mode's motion, so it may also stretch others.", "The lines are at their harmonic, transverse frequencies. Stability away from Γ wasn't calculated. Intensities are areas, averaged over directions and for a mole of the formula as it's written. A relative one has the largest as 100, and is null where symmetry forbids the line. Brackets give the direction of the field that is absorbed. Only the main shares of the kinetic energy are given.", "In our test on UO₂F₂, two programs' U–O stretches differed by 5 to 7%.", "The values leave out spin–orbit coupling.", "The remaining notes are on the crystal's structure and ground state.", "Where empty 5f levels set the gap, that in r²SCAN can be far narrower than a hybrid functional's, and we haven't tested it against measurement.", "With spin–orbit coupling a gap in r²SCAN is usually too narrow, so it needn't be nearer the real one than the gap without."], "values": {"infrared_active_lines": 25, "strongest_line_cm-1": 1538, "its_intensity_km_per_mol": 3068, "total_intensity_km_per_mol": 6695, "highest_polar_longitudinal_frequency_cm-1": 1581, "lines": [{"frequency_cm-1": 33, "symmetry": "Eg", "relative_intensity": null, "raman_active": true, "kinetic_energy": "U 54%, O 38%"}, {"frequency_cm-1": 48, "symmetry": "Eu (⊥ c)", "relative_intensity": 0, "raman_active": false, "kinetic_energy": "Rb 64%, O 22%"}, {"frequency_cm-1": 48, "symmetry": "A2g", "relative_intensity": null, "raman_active": false, "kinetic_energy": "U 73%, O 25%"}, {"frequency_cm-1": 58, "symmetry": "A2u (∥ c)", "relative_intensity": 0, "raman_active": false, "kinetic_energy": "O 66%", "motion": "shifts NO₃ groups"}, {"frequency_cm-1": 59, "symmetry": "Eg", "relative_intensity": null, "raman_active": true, "kinetic_energy": "O 79%, N 19%", "motion": "shifts NO₃ groups"}, {"frequency_cm-1": 61, "symmetry": "Eu (⊥ c)", "relative_intensity": 0, "raman_active": false, "kinetic_energy": "Rb 94%"}, {"frequency_cm-1": 75, "symmetry": "A2g", "relative_intensity": null, "raman_active": false, "kinetic_energy": "O 79%, N 21%", "motion": "shifts NO₃ groups"}, {"frequency_cm-1": 79, "symmetry": "A1u", "relative_intensity": null, "raman_active": false, "kinetic_energy": "Rb 99%"}, {"frequency_cm-1": 79, "symmetry": "Eu (⊥ c)", "relative_intensity": 0, "raman_active": false, "kinetic_energy": "O 67%, Rb 18%"}, {"frequency_cm-1": 83, "symmetry": "A2u (∥ c)", "relative_intensity": 1, "raman_active": false, "kinetic_energy": "Rb 60%, O 31%"}, {"frequency_cm-1": 88, "symmetry": "Eg", "relative_intensity": null, "raman_active": true, "kinetic_energy": "O 83%"}, {"frequency_cm-1": 99, "symmetry": "A2u (∥ c)", "relative_intensity": 0, "raman_active": false, "kinetic_energy": "O 50%, U 24%, Rb 16%"}, {"frequency_cm-1": 103, "symmetry": "Eu (⊥ c)", "relative_intensity": 0, "raman_active": false, "kinetic_energy": "O 78%"}, {"frequency_cm-1": 104, "symmetry": "A2g", "relative_intensity": null, "raman_active": false, "kinetic_energy": "O 83%, N 17%", "motion": "shifts NO₃ groups"}, {"frequency_cm-1": 105, "symmetry": "Eg", "relative_intensity": null, "raman_active": true, "kinetic_energy": "O 90%"}, {"frequency_cm-1": 116, "symmetry": "A1u", "relative_intensity": null, "raman_active": false, "kinetic_energy": "O 99%", "motion": "turns NO₃ groups"}, {"frequency_cm-1": 116, "symmetry": "Eu (⊥ c)", "relative_intensity": 0, "raman_active": false, "kinetic_energy": "O 91%"}, {"frequency_cm-1": 125, "symmetry": "Eu (⊥ c)", "relative_intensity": 0, "raman_active": false, "kinetic_energy": "O 94%", "motion": "turns NO₃ groups"}, {"frequency_cm-1": 141, "symmetry": "A1g", "relative_intensity": null, "raman_active": true, "kinetic_energy": "O 100%", "motion": "turns NO₃ groups"}, {"frequency_cm-1": 163, "symmetry": "Eg", "relative_intensity": null, "raman_active": true, "kinetic_energy": "O 99%", "motion": "turns NO₃ groups"}, {"frequency_cm-1": 164, "symmetry": "A2g", "relative_intensity": null, "raman_active": false, "kinetic_energy": "O 80%", "motion": "turns NO₃ groups"}, {"frequency_cm-1": 179, "symmetry": "A2u (∥ c)", "relative_intensity": 0, "raman_active": false, "kinetic_energy": "O 89%", "motion": "turns NO₃ groups"}, {"frequency_cm-1": 206, "symmetry": "Eg", "relative_intensity": null, "raman_active": true, "kinetic_energy": "O 86%"}, {"frequency_cm-1": 208, "symmetry": "Eu (⊥ c)", "relative_intensity": 0, "raman_active": false, "kinetic_energy": "O 97%"}, {"frequency_cm-1": 219, "symmetry": "Eu (⊥ c)", "relative_intensity": 3, "raman_active": false, "kinetic_energy": "O 77%", "motion": "shifts NO₃ groups"}, {"frequency_cm-1": 221, "symmetry": "Eg", "relative_intensity": null, "raman_active": true, "kinetic_energy": "O 93%"}, {"frequency_cm-1": 223, "symmetry": "A2g", "relative_intensity": null, "raman_active": false, "kinetic_energy": "O 96%", "motion": "turns NO₃ groups"}, {"frequency_cm-1": 223, "symmetry": "A2u (∥ c)", "relative_intensity": 0, "raman_active": false, "kinetic_energy": "O 96%", "motion": "turns NO₃ groups"}, {"frequency_cm-1": 224, "symmetry": "A1g", "relative_intensity": null, "raman_active": true, "kinetic_energy": "O 77%, N 23%", "motion": "shifts NO₃ groups"}, {"frequency_cm-1": 227, "symmetry": "A1u", "relative_intensity": null, "raman_active": false, "kinetic_energy": "O 77%, N 23%", "motion": "shifts NO₃ groups"}, {"frequency_cm-1": 239, "symmetry": "Eu (⊥ c)", "relative_intensity": 2, "raman_active": false, "kinetic_energy": "O 95%"}, {"frequency_cm-1": 250, "symmetry": "Eg", "relative_intensity": null, "raman_active": true, "kinetic_energy": "O 97%", "motion": "turns NO₃ groups"}, {"frequency_cm-1": 262, "symmetry": "Eu (⊥ c)", "relative_intensity": 7, "raman_active": false, "kinetic_energy": "O 71%, U 25%"}, {"frequency_cm-1": 263, "symmetry": "Eg", "relative_intensity": null, "raman_active": true, "kinetic_energy": "O 64%, U 31%"}, {"frequency_cm-1": 716, "symmetry": "A2u (∥ c)", "relative_intensity": 0, "raman_active": false, "kinetic_energy": "O 96%", "motion": "bends NO₃ groups"}, {"frequency_cm-1": 716, "symmetry": "A2g", "relative_intensity": null, "raman_active": false, "kinetic_energy": "O 96%", "motion": "bends NO₃ groups"}, {"frequency_cm-1": 719, "symmetry": "Eg", "relative_intensity": null, "raman_active": true, "kinetic_energy": "O 96%", "motion": "bends NO₃ groups"}, {"frequency_cm-1": 719, "symmetry": "Eu (⊥ c)", "relative_intensity": 0, "raman_active": false, "kinetic_energy": "O 96%", "motion": "bends NO₃ groups"}, {"frequency_cm-1": 740, "symmetry": "Eg", "relative_intensity": null, "raman_active": true, "kinetic_energy": "O 92%", "motion": "bends NO₃ groups"}, {"frequency_cm-1": 740, "symmetry": "Eu (⊥ c)", "relative_intensity": 6, "raman_active": false, "kinetic_energy": "O 92%", "motion": "bends NO₃ groups"}, {"frequency_cm-1": 749, "symmetry": "A1g", "relative_intensity": null, "raman_active": true, "kinetic_energy": "O 93%", "motion": "bends NO₃ groups"}, {"frequency_cm-1": 753, "symmetry": "A1u", "relative_intensity": null, "raman_active": false, "kinetic_energy": "O 94%", "motion": "bends NO₃ groups"}, {"frequency_cm-1": 805, "symmetry": "Eu (⊥ c)", "relative_intensity": 0, "raman_active": false, "kinetic_energy": "N 77%, O 23%", "motion": "bends NO₃ groups"}, {"frequency_cm-1": 805, "symmetry": "A2g", "relative_intensity": null, "raman_active": false, "kinetic_energy": "N 76%, O 24%", "motion": "bends NO₃ groups"}, {"frequency_cm-1": 806, "symmetry": "Eg", "relative_intensity": null, "raman_active": true, "kinetic_energy": "N 76%, O 24%", "motion": "bends NO₃ groups"}, {"frequency_cm-1": 807, "symmetry": "A2u (∥ c)", "relative_intensity": 1, "raman_active": false, "kinetic_energy": "N 77%, O 23%", "motion": "bends NO₃ groups"}, {"frequency_cm-1": 879, "symmetry": "A1g", "relative_intensity": null, "raman_active": true, "kinetic_energy": "O 100%", "motion": "stretches U–O"}, {"frequency_cm-1": 887, "symmetry": "A1u", "relative_intensity": null, "raman_active": false, "kinetic_energy": "O 100%", "motion": "stretches U–O"}, {"frequency_cm-1": 956, "symmetry": "A2u (∥ c)", "relative_intensity": 23, "raman_active": false, "kinetic_energy": "O 88%", "motion": "stretches U–O"}, {"frequency_cm-1": 961, "symmetry": "A2g", "relative_intensity": null, "raman_active": false, "kinetic_energy": "O 88%", "motion": "stretches U–O"}, {"frequency_cm-1": 1051, "symmetry": "Eu (⊥ c)", "relative_intensity": 5, "raman_active": false, "kinetic_energy": "O 96%", "motion": "stretches N–O symmetrically"}, {"frequency_cm-1": 1052, "symmetry": "Eg", "relative_intensity": null, "raman_active": true, "kinetic_energy": "O 97%", "motion": "stretches N–O symmetrically"}, {"frequency_cm-1": 1053, "symmetry": "A1g", "relative_intensity": null, "raman_active": true, "kinetic_energy": "O 97%", "motion": "stretches N–O symmetrically"}, {"frequency_cm-1": 1055, "symmetry": "A1u", "relative_intensity": null, "raman_active": false, "kinetic_energy": "O 97%", "motion": "stretches N–O symmetrically"}, {"frequency_cm-1": 1269, "symmetry": "A2u (∥ c)", "relative_intensity": 0, "raman_active": false, "kinetic_energy": "N 71%, O 29%", "motion": "stretches N–O antisymmetrically"}, {"frequency_cm-1": 1283, "symmetry": "Eu (⊥ c)", "relative_intensity": 67, "raman_active": false, "kinetic_energy": "N 71%, O 29%", "motion": "stretches N–O antisymmetrically"}, {"frequency_cm-1": 1287, "symmetry": "A2g", "relative_intensity": null, "raman_active": false, "kinetic_energy": "N 71%, O 29%", "motion": "stretches N–O antisymmetrically"}, {"frequency_cm-1": 1299, "symmetry": "Eg", "relative_intensity": null, "raman_active": true, "kinetic_energy": "N 71%, O 29%", "motion": "stretches N–O antisymmetrically"}, {"frequency_cm-1": 1536, "symmetry": "A1g", "relative_intensity": null, "raman_active": true, "kinetic_energy": "N 67%, O 33%", "motion": "stretches N–O antisymmetrically"}, {"frequency_cm-1": 1538, "symmetry": "Eu (⊥ c)", "relative_intensity": 100, "raman_active": false, "kinetic_energy": "N 67%, O 33%", "motion": "stretches N–O antisymmetrically"}, {"frequency_cm-1": 1546, "symmetry": "Eg", "relative_intensity": null, "raman_active": true, "kinetic_energy": "N 67%, O 33%", "motion": "stretches N–O antisymmetrically"}, {"frequency_cm-1": 1574, "symmetry": "A1u", "relative_intensity": null, "raman_active": false, "kinetic_energy": "N 67%, O 33%", "motion": "stretches N–O antisymmetrically"}]}, "structure": {"cell": {"a": 9.425, "c": 18.851}, "sites": [["Rb", "6b", 0, 0, 0], ["U", "6a", 0, 0, 0.25], ["N", "18e", 0.3096, 0, 0.25], ["O", "12c", 0, 0, 0.1563], ["O", "18e", 0.4381, 0, 0.25], ["O", "36f", 0.0302, 0.4951, 0.911]], "relaxed_in": "r²SCAN", "starting_structure": "a measured one from the Crystallography Open Database"}, "ground_state": {"method": "r²SCAN", "program": "dft", "energy_above_hull_meV_per_atom": 0, "magnetic_order": "none"}, "notes_on_the_results": {"notes": ["The Born charges, as means over directions and each element's atoms, are 1.37 for Rb, 4.03 for U, 1.93 for N and −1.02 for O. A line's dipole needn't follow from the mean Born charges, since their principal values run from 0.23 to 3.33 for N and from −2.24 to −0.24 for O."]}, "run_times": {"this_property": ["r²SCAN DFPT Γ-point phonons, permittivity and Born charges with their ground state (32 atoms, 3×3×3 k-mesh): 9.7 min on 16 vCPUs (AMD EPYC)."]}}